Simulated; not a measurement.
{"formula": "Hf3VSe8", "space_group": "R-3m", "property": "relaxed structure and formation energy", "method": {"name": "r²SCAN+rVV10", "program": "dft", "known_error": "On layered crystals in our tests, it missed measured formation enthalpies by 0.08 eV per atom and volumes by 1.9% on average. Its competing phases and elements may have used any of our builds. Put on one zero, their energies agreed within 0.13 meV per atom in nine of ten, but about one magnetic run in fifty ended in another state."}, "notes": ["A learned potential took the relaxation's first steps, and DFT finished it. No distortion of lower symmetry was looked for, except any that an order of spins or orbitals brings, so the crystal may be unstable against one.", "The values with spin–orbit coupling rest on a further run, with no atom moved and the spins started along c. All the others leave it out.", "The hull is built from a list of measured and predicted phases of these elements, in the same method. Most of those were relaxed by a learned potential and then loosely by DFT, which in a few left the potential's cell as it was.", "In our tests the cohesive energies of 22 transition metals missed by 0.4 eV per atom on average, and a compound carries its elements' errors in proportion.", "The states at the Fermi level are averaged over about 0.1 eV.", "A label such as Se1 counts that element's sites, in the structure's order.", "The formation energy is relative to hcp Hf, bcc V and trigonal Se.", "Our list of phases has no other structure of this formula, so none was compared.", "Without a U, r²SCAN+rVV10 can turn an insulating sulfide or selenide with moments into a metal, as r²SCAN did GaV₄S₈ in our tests, though most such metals had no gap in HSE06 either.", "r²SCAN+rVV10 can give a metal moments that are too large, or that the real one lacks, and can choose the wrong order."], "caution": "Some of these results are doubtful; see the notes after them.", "values": {"formation_energy_eV_per_atom": -1.323, "energy_above_hull_meV_per_atom": 51, "cohesive_energy_eV_per_atom": 5.21, "band_gap_eV": 0.0, "states_at_fermi_level_per_eV_per_atom": 0.26, "unenhanced_sommerfeld_coefficient_mJ_per_K2_per_mol_of_atoms": 0.62, "density_g_per_cm3": 6.8, "volume_Å3_per_atom": 24.77, "magnetic_order": "ferromagnetic", "kind_of_order_is_decided_in_this_method": false, "net_moment_μB_per_formula_unit": 1.12, "formation_energy_with_spin_orbit_eV_per_atom": -1.324, "band_gap_with_spin_orbit_eV": 0.0, "states_at_fermi_level_with_spin_orbit_per_eV_per_atom": 0.27, "dimensions_of_bonding": 2, "is_polar": false, "nearest_neighbours_Å": {"V–Se": 2.57, "Hf–Se": 2.65}, "neighbours": {"Hf": "6 Se (4 at 2.65 and 2 at 2.66 Å) [HfSe₆ octahedron]", "V": "6 Se at 2.57 Å [VSe₆ octahedron]", "Se1": "3 Hf at 2.66 Å", "Se2": "1 V at 2.57 Å and 2 Hf at 2.65 Å"}, "shortest_distances_of_other_pairs_Å": {"Hf–Hf": 3.68, "Hf–V": 3.68}, "lowest_mixture_of_other_formulas": [{"formula": "HfSe2", "space_group": "P-3m1", "share_of_atoms": 0.65, "formation_energy_eV_per_atom": -1.545, "structure_is_from": "the Materials Project"}, {"formula": "V5Se8", "space_group": "C2/m", "share_of_atoms": 0.217, "formation_energy_eV_per_atom": -0.987, "structure_is_from": "the Materials Project"}, {"formula": "HfSe3", "space_group": "P2_1/m", "share_of_atoms": 0.133, "formation_energy_eV_per_atom": -1.173, "structure_is_from": "the Materials Project"}], "energy_above_that_mixture_meV_per_atom": 51}, "structure": {"cell": {"a": 7.356, "c": 19.032}, "sites": [["Hf", "9d", 0.5, 0, 0.5], ["V", "3b", 0, 0, 0.5], ["Se", "6c", 0, 0, 0.2504], ["Se", "18h", 0.1612, 0.8388, 0.581]], "relaxed_in": "r²SCAN+rVV10", "before_relaxation": {"source": "a calculated one from the Alexandria database", "space_group": "R-3m", "cell": {"a": 7.362, "c": 21.117}, "sites": [["Hf", "9d", 0.5, 0, 0.5], ["V", "3b", 0, 0, 0.5], ["Se", "6c", 0, 0, 0.2435], ["Se", "18h", 0.1604, 0.8396, 0.574]]}}, "notes_on_the_results": {"notes": ["Through its 6 Se, Hf shares edges with 4 Hf and 2 V. Through its 6 Se, V shares edges with 6 Hf.", "The strongest bonds, judged by their lengths, form layers, and the shortest contact between those is Se–Se at 3.81 Å.", "The magnetic order is undecided, since the lowest states are too close to rank with confidence.", "It has no gap, as the valence and conduction bands overlap, by at least 0.26 eV.", "With spin–orbit coupling it has no gap, as the valence and conduction bands, of both spins together, overlap by at least 0.28 eV. Without it there is none, as they overlap by at least 0.26 eV. The two overlaps come from different k-points, so a change in them needn't all be the coupling's."]}, "run_times": {"relaxation_and_ground_state": ["The learned potential PET-OMat, first guess at the structure, which DFT may not use (12 atoms): 7 s on 4 vCPUs (AMD EPYC).", "r²SCAN+rVV10 single point, 4 runs (12 atoms): from 16 s (5×5×5 k-mesh, light settings) to 72 s (100 k-points, spin-polarised, light settings) on 4 vCPUs (Intel Xeon), summing to 2.4 min.", "r²SCAN+rVV10 single point, 19 runs (spin-polarised, light settings): from 12 s (12 atoms, 5×5×5 k-mesh) to 4.3 min (48 atoms, 64 k-points) on 16 vCPUs, summing to 15 min.", "r²SCAN+rVV10 relaxation, 11 runs (spin-polarised): from 10 s (12 atoms, 5×5×5 k-mesh, 5 steps) to 12 min (48 atoms, 128 k-points, 4 steps) on 16 vCPUs, summing to 29 min.", "r²SCAN+rVV10 single point with band energies, 2 runs (12 atoms, 300 k-points, spin-polarised): 81 s (bands at 226 k-points) and 2.0 min (bands at 35 k-points) on 16 vCPUs (Intel Xeon).", "r²SCAN+rVV10 single point with density of states (12 atoms, 4×4×4 k-mesh, 8×8×8 k-mesh for the density of states, spin-polarised): 35 s on 16 vCPUs (Intel Xeon).", "r²SCAN+rVV10+SOC single point with density of states (12 atoms, 4×4×4 k-mesh, 8×8×8 k-mesh for the density of states): 2.6 min on 16 vCPUs (Intel Xeon).", "r²SCAN+rVV10+SOC single point with band energies (12 atoms, 4×4×4 k-mesh, bands at 17 k-points): 66 s on 16 vCPUs (Intel Xeon).", "Together these used 14 vCPU-hours."]}}